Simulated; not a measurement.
{"formula": "Nd3ScO6", "space_group": "R-3", "property": "effective masses", "method": {"name": "r²SCAN without spin–orbit coupling or phonons, as the bare bands' conductivity masses, averaged over each edge's carriers at 300 K", "program": "Our DFT code and BoltzTraP2 26.3.1"}, "notes": ["A carrier's mass is the harmonic mean over directions.", "The distance to the next band is the least at one k-point, among the states within 0.1 eV of the edge.", "Real 4f levels, which are left out, can lie within the gap, and then take the place of a band edge.", "Coordinates of k are in the reciprocal axes of the conventional cell.", "The remaining notes are on the crystal's structure and ground state.", "Nd is calculated as trivalent, with its 4f electrons held in the core, so their moment and levels are left out. Its PAW file is pslibrary's, regenerated with an added f projector that was set by agreement with VASP.", "The gap in r²SCAN is usually too narrow, but the 4f levels that are left out, above all Pr's and Tb's, can really lie inside a wide gap, and make the real one narrower still."], "caution": "Some of these results are doubtful; see the notes after them.", "values": {"electron_mass_mₑ": 1.3, "electron_masses_by_direction_mₑ": {"in the ab plane": 1.4, "along c": 1.2}, "electron_density_of_states_mass_mₑ": 1.2, "effective_density_of_conduction_states_at_300_K_per_cm3": 3.3e+19, "conduction_bottom_at": "Γ", "distance_to_the_next_conduction_band_eV": 0.01, "hole_mass_mₑ": 4.5, "hole_masses_by_direction_mₑ": {"in the ab plane": 4.1, "along c": 5.3}, "hole_density_of_states_mass_mₑ": 11, "effective_density_of_valence_states_at_300_K_per_cm3": 9.5e+20, "valence_top_at": "near k = (0.21, 0.64, 0)", "distance_to_the_next_valence_band_eV": 0.0}, "structure": {"cell": {"a": 9.827, "c": 11.278}, "sites": [["Nd", "18f", 0.0406, 0.267, 0.2049], ["Sc", "3a", 0, 0, 0], ["Sc", "3b", 0, 0, 0.5], ["O", "18f", 0.0275, 0.1827, 0.8846], ["O", "18f", 0.0286, 0.2043, 0.4051]], "relaxed_in": "r²SCAN", "starting_structure": "a calculated one from the Alexandria database"}, "ground_state": {"method": "r²SCAN", "program": "our DFT code", "energy_above_hull_meV_per_atom": 19, "magnetic_order_without_4f_moments": "none"}, "notes_on_the_results": {"on_the_method": {"known_error": "We have no test on bands as narrow as its holes', whose masses depend strongly on the functional, and whose real carriers often hop as small polarons."}}, "run_times": {"this_property": ["Our DFT code, r²SCAN single point with band energies, 5 runs (20 atoms, 32 k-points): from 8 s (bands at 35 k-points) to 39 s (bands at 266 k-points) on 16 vCPUs, summing to 1.9 min.", "Our DFT code, r²SCAN single point with band energies, 2 runs (20 atoms, 32 k-points): 12 s (bands at 1 k-point) and 20 s (bands at 18 k-points) on 4 vCPUs (Intel Xeon).", "BoltzTraP2, band interpolation and Boltzmann transport (20 atoms, 11 bands, 550 irreducible k-points): 19 s on 4 vCPUs (AMD EPYC).", "Together these used 33 vCPU-minutes."]}}